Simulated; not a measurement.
{"formula": "C15H19AuClN3O", "space_group": "P2_1", "property": "Mössbauer parameters", "of": {"nucleus": "197Au"}, "method": {"name": "r²SCAN+rVV10", "program": "dft", "known_error": "Those of linear gold(I) were 11 to 38% too small, and those of square-planar gold(III) up to 1.9 mm/s off, most of all where the measured one is near zero."}, "notes": ["Spin–orbit coupling is left out, which can move the gradients at and beside Au. In our tests it moved some heavy elements' by next to nothing, and Bi's in Bi₂Se₃ by over half.", "The line was fitted to shifts from −1.47 to +2.45 mm/s, so one outside that range may be further off.", "The remaining notes are on the crystal's structure and ground state.", "In a crystal of molecules, the gap in r²SCAN+rVV10 was typically 35 to 45% narrower than by G₀W₀ in our tests."], "values": {"sites": {"Au": {"isomer_shift_mm_per_s": null, "quadrupole_splitting_mm_per_s": -7.04, "Vzz_1e21_V_per_m2": -66.4, "asymmetry": 0.02, "Vzz_axis": "towards a neighbouring C"}}}, "structure": {"cell": {"a": 9.442, "b": 8.702, "c": 9.603, "beta": 93.91}, "sites": [["N", "2a", 0.0458, 0, 0.2066], ["N", "2a", 0.058, 0.1512, 0.1719], ["N", "2a", 0.2675, 0.0631, 0.1758], ["H", "2a", 0.0113, 0.6536, 0.2785], ["H", "2a", 0.0641, 0.8194, 0.9301], ["H", "2a", 0.0424, 0.0786, 0.8885], ["H", "2a", 0.0997, 0.0678, 0.5065], ["H", "2a", 0.159, 0.6787, 0.8432], ["H", "2a", 0.1484, 0.2171, 0.8095], ["H", "2a", 0.1628, 0.4301, 0.5838], ["H", "2a", 0.2085, 0.8323, 0.2289], ["H", "2a", 0.2597, 0.9599, 0.5206], ["H", "2a", 0.225, 0.5892, 0.3842], ["H", "2a", 0.2574, 0.1519, 0.5812], ["H", "2a", 0.2828, 0.9209, 0.9104], ["H", "2a", 0.3323, 0.4072, 0.7925], ["H", "2a", 0.3609, 0.8629, 0.7567], ["H", "2a", 0.3693, 0.057, 0.8097], ["H", "2a", 0.3837, 0.2186, 0.394], ["H", "2a", 0.4345, 0.9367, 0.1063], ["H", "2a", 0.4446, 0.1362, 0.0823], ["H", "2a", 0.4521, 0.7344, 0.3957], ["Au", "2a", 0.2625, 0.4014, 0.1163], ["C", "2a", 0.0662, 0.8523, 0.7053], ["C", "2a", 0.064, 0.7506, 0.835], ["C", "2a", 0.0802, 0.117, 0.789], ["C", "2a", 0.1638, 0.9911, 0.7168], ["C", "2a", 0.1758, 0.9493, 0.2085], ["C", "2a", 0.1964, 0.0455, 0.5717], ["C", "2a", 0.1916, 0.1945, 0.1538], ["C", "2a", 0.2626, 0.4918, 0.5887], ["C", "2a", 0.3016, 0.9551, 0.804], ["C", "2a", 0.2972, 0.5831, 0.4768], ["C", "2a", 0.3576, 0.4793, 0.7052], ["C", "2a", 0.4188, 0.0472, 0.1566], ["C", "2a", 0.4245, 0.6638, 0.4831], ["C", "2a", 0.482, 0.1537, 0.3988], ["C", "2a", 0.4859, 0.5596, 0.712], ["O", "2a", 0.01, 0.3226, 0.3975], ["Cl", "2a", 0.3452, 0.645, 0.0828]], "relaxed_in": "r²SCAN+rVV10", "starting_structure": "a measured one from the Crystallography Open Database"}, "ground_state": {"method": "r²SCAN+rVV10", "program": "dft", "energy_above_hull_meV_per_atom": 201, "magnetic_order": "none"}, "notes_on_the_results": {"notes": ["The parameters are for atoms at rest. Velocities are for the γ ray of 77.3 keV. The splitting has the sign of eQVzz, for the ground level's tabulated quadrupole moment Q of +547 mb (Stone, IAEA, INDC(NDS)-0833, 2021).", "At Au the isomer shift comes out as +4.05 mm/s.", "By Löwdin's projections in the DFT code, Au's d orbitals hold 9.58 electrons, and dxy + dx²−y² − (dxz + dyz)/2 − dz² is +0.35, with z along the axis of Vzz. These counts move charge from anions to cations, so they compare only between sites with like neighbours, and to about 0.03 electron. A positive imbalance makes Vzz more positive, but uneven p orbitals, which aren't counted, often outweigh it.", "The isomer shift is against a source in Pt, from the density at the nucleus by a straight line that is fitted to the measured shifts of 12 sites. It misses those by nearly a fifth of their range, so the shift isn't given as a value."]}, "run_times": {"this_property": ["r²SCAN+rVV10 single point with electric field gradients (80 atoms, 54 k-points): 2.8 min on 4 vCPUs (Intel Xeon).", "r²SCAN+rVV10 single point (80 atoms, 54 k-points): 84 s on 16 vCPUs (Intel Xeon).", "Together these used 34 vCPU-minutes."]}}